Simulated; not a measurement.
{"film": "amorphous InGaZnO₄ of low density (5.24 g/cm³)", "defect": "one H in an oxygen vacancy", "method": "Plane-wave PAW DFT in VASP 6.6.1, with the potentials In_d, Ga_d_GW, Zn, O and H, at 450 eV, in a periodic amorphous cell of about 72 metal atoms, made self-consistent at the one k-point (¼, ¼, ¼). Each run begins with a rough one in PBEsol, which in a charged cell gives a BRMIX warning, as it starts from neutral atoms. Every run is a single point at a structure that r²SCAN relaxed in our DFT code, in a cell that a learned potential had quenched. A defect's structure is a minimum from a search about one site. It needn't be the lowest there, nor its charge the stable one. The cell has one defect for about 100 O, and a uniform background cancels any charge. Its O are matched to the perfect film's by the least movement, which also names any vacant site, and a distance from the defect is from the nearest of that site and its H. r²SCAN and LAK are meta-GGAs, and HSE06 is a screened hybrid. A quadrupole coupling, as NMR sees it, is C_Q = eQV_zz/h, where V_zz is the largest principal value in size of the electric field gradient at the nucleus, with the atoms at rest and no spin. η is that tensor's asymmetry, from 0 to 1, and near 1 the sign of C_Q means little. Q is 2.85783 for ²H, −25.58 for ¹⁷O, 772 for ¹¹⁵In, 107 for ⁷¹Ga and 122 for ⁶⁷Zn, in mb (Pyykkö, Mol. Phys. 116, 1328, 2018), the last good to 8%. The cores are frozen, so their polarisation is left out. The atoms described are any H, any hydroxyl's O, the nearest metal to any H on metal and, where electrons are trapped, the nearby metal or pair of metals whose spheres gain most s electrons in r²SCAN. Beside an H, those must also match the metals that hold the electrons in our DFT code. If that leaves no O or no metal, the most changed one is added, which is that within 4 Å whose 1s level the defect moves most, up or down. In, Ga and Zn count as bonded to O within 2.65, 2.35 and 2.5 Å, and to H within 2.45, 2.2 and 2.25, and H to O within 1.3.", "film's_making": "The film is modelled by 8 cubic, periodic and stoichiometric cells of 168 atoms, with no surface and no hydrogen of their own. A learned potential cooled each from a melt, at 10 K/ps from 1,900 to 700 K, in a swollen box that it then released, which left it less dense, with wider voids. r²SCAN relaxed the cells to zero pressure, though a cube keeps a shear stress of about 1 GPa, and aged them: it put a vacancy (neutral, and +2) or a proton at each O, or a hydride beside each metal atom, relaxed, undid that and relaxed again, and kept any form that was over 0.04 eV lower with no O–O or metal–metal bond. A wider search can still find lower ones. A sputtered or ALD film isn't made so, and its structure may differ.", "known_errors": "Against PySCF's r²SCAN with all electrons in 11 small molecules, the gradients at In, Ga and Zn were on average 10 to 12% too small with the usual potentials, and 2 to 4% with semicore ones, which free the next s and p shells. With either they were about 4% too small at O, and 3% too large at H. In four cells of amorphous InGaZnO₄, semicore potentials raised In's by 10%, Ga's by 9% and Zn's by 4%. No value here is corrected for that. In five defects' cells with the usual potentials, a cutoff of 600 eV or four k-points moved an element's in r²SCAN by under 1% on average. No larger cell was tried, and no second code has repeated a film.", "lab_check": "Against seven measured couplings of Zn, Ga and O in crystalline oxides and hydroxides, r²SCAN's median miss was 20%, which misses our bar of 15%, LAK's 20% and HSE06's 18%. r²SCAN's were 20 to 26% too small at three Ga, 43% at the one Zn, and up to 17% too large at three O. With semicore potentials, which we tried afterwards, its median miss was 18%. We found none at In or H, or in a film.", "series": "Quadrupole couplings: single H atoms in oxygen vacancies in amorphous InGaZnO₄ of low density (5.24 g/cm³)", "cell": {"name": "cell 8, site 75", "atoms_with_no_defect": "In24 Ga24 Zn24 O96", "side_Å": 13.34, "film's_density_g/cm³": 5.24}, "charge": "+1", "hydrogen_is": "H on metal", "metals_about_the_vacant_site_in_the_perfect_film": "Ga2Zn", "atoms_within_4_Å_of_the_defect_or_described_below,_by_their_numbers_in_this_cell,_xyz_in_Å": "the vacant site: -0.21 -0.03 0.12; H 167: 0.00 0.00 0.00; Ga 25: 1.27 -0.20 1.03; Ga 28: -0.92 -0.68 -1.45; O 162: -2.63 -0.46 -0.87; O 75: 2.27 -1.49 0.10; O 138: -0.25 0.28 -2.81; O 108: 0.90 -0.69 2.73; O 150: -0.45 -2.44 -1.58; O 137: -1.97 2.39 0.18; O 157: 2.49 1.18 1.25; Zn 71: -3.18 1.16 1.20; In 2: 1.79 0.31 -3.25; Ga 30: 1.30 -3.04 -1.89; O 145: -3.17 -0.14 2.63; Zn 58: 3.65 -0.93 -1.21; O 106: 3.37 0.75 -1.98", "nuclei": [{"nucleus": "²H of atom 167", "is": "an H on metal", "neighbours_(and_how_many_O_each_metal_has)": "Ga at 1.65 Å (3 O), Ga at 1.84 Å (3 O); nearest O at 2.72 and 2.81 Å", "C_Q_MHz": {"r²SCAN": 0.082, "LAK": 0.086, "HSE06": 0.086}, "η": {"r²SCAN": 0.09, "LAK": 0.09, "HSE06": 0.09}}, {"nucleus": "¹⁷O of atom 108", "is": "the most changed O within 4 Å", "neighbours_(and_how_many_O_each_metal_has)": "Ga at 1.80 Å (3 O), Zn at 1.94 Å (4 O), Zn at 1.95 Å (4 O)", "from_the_defect_Å": 2.91, "in_the_perfect_film": "Ga at 1.80 Å (4 O), Zn at 1.92 Å (4 O), Zn at 1.92 Å (4 O)", "moved_from_there_Å": 0.21, "in_the_perfect_film_in_r²SCAN": {"C_Q_MHz": -4.33, "η": 0.71}, "C_Q_MHz": {"r²SCAN": -4.97, "LAK": -4.66, "HSE06": -5.13}, "η": {"r²SCAN": 0.78, "LAK": 0.74, "HSE06": 0.78}}, {"nucleus": "⁷¹Ga of atom 25", "is": "the nearest metal to an H on metal", "neighbours": "O at 1.80, 1.86 and 1.88 Å; H at 1.65 Å; nearest metal Zn at 2.99 Å", "from_the_defect_Å": 1.65, "in_the_perfect_film": "O at 1.80, 1.81, 1.88 and 1.88 Å; nearest metal Zn at 3.06 Å", "moved_from_there_Å": 0.05, "in_the_perfect_film_in_r²SCAN": {"C_Q_MHz": 16.7, "η": 0.95}, "C_Q_MHz": {"r²SCAN": 13.9, "LAK": 13.8, "HSE06": 14.6}, "η": {"r²SCAN": 0.72, "LAK": 0.73, "HSE06": 0.74}}], "other_atoms_within_4_Å": {"columns": "the atom (and its neighbours), its distance from the defect in Å, C_Q in MHz in the perfect film in r²SCAN, the same here in r²SCAN, LAK and HSE06, and η here in r²SCAN", "rows": ["Ga 28 (3 O and 1 H, was 4 O) 1.84 16.1 33.3 33.4 35.1 0.30", "O 162 (Ga2Zn, was Ga2Zn2) 2.65 -2.88 -4.02 -3.73 -4.26 0.78", "O 75 (Ga2Zn) 2.72 4.67 4.57 4.34 4.68 0.83", "O 138 (InGaZn) 2.83 5.20 5.40 4.91 5.64 0.50", "O 150 (InGa2) 2.94 5.10 4.85 4.36 5.11 0.61", "O 137 (GaZn2) 2.99 5.72 4.67 4.33 4.76 0.47", "O 157 (Ga2Zn) 3.03 4.52 4.73 4.47 4.83 0.55", "Zn 71 (4 O) 3.37 20.9 22.5 22.9 23.0 0.62", "In 2 (5 O) 3.73 142 124 124 132 0.09", "Ga 30 (4 O) 3.81 -6.8 -7.3 -7.6 -7.8 0.25", "O 145 (Ga2Zn) 3.88 6.11 5.39 4.96 5.58 0.46", "Zn 58 (4 O) 3.96 26.8 27.5 27.9 27.9 0.76", "O 106 (In2Zn) 3.98 5.48 5.36 4.83 5.66 0.86"]}, "run_times": ["r²SCAN ground state, with core levels and field gradients, in VASP, 2 runs (168 atoms): 573 to 651 s each on 16 vCPUs (AMD EPYC).", "LAK ground state, with core levels and field gradients, in VASP (168 atoms): 580 s on 16 vCPUs (Intel Xeon).", "HSE06 ground state, with core levels and field gradients, in VASP (168 atoms): 5,996 s on 16 vCPUs (AMD EPYC)."]}